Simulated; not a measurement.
{"formula": "Os", "space_group": "P6_3/mmc", "property": "sound speeds, the Debye temperature, and rough estimates of the thermal conductivity", "method": {"name": "Christoffel's equation for sound, starting from the crystal as relaxed in RPBE", "program": "dft", "run_in": "RPBE", "by_quantity": ["Debye temperature, longitudinal speed of sound, transverse speed of sound: RPBE, from the elastic constants"], "in_general": "The elastic constants, from strained cells in the ground state's own method, give the speeds and the Debye temperature. Cahill's model gives the conductivity of a glass, and Slack's formula a rough one for the crystal, with no scattering calculated and the anharmonicity guessed from Poisson's ratio. In our test on 51 measured crystals, with r²SCAN's elastic constants, Slack's was typically off by a factor of 2.6, either way. The ground state's own program gives the stresses. Our own scripts fit the elastic constants to them, and apply the published formulas."}, "values": {"longitudinal_sound_speed_of_a_polycrystal_in_km/s": 5.76, "shear_sound_speed_of_a_polycrystal_in_km/s": 3.41, "Debye_mean_of_the_sound_speeds_in_km/s": 3.78, "highest_sound_speed_in_any_direction_in_km/s": 6.04, "lowest_sound_speed_in_any_direction_in_km/s": 3.37, "acoustic_impedance_of_a_polycrystal_in_MRayl": 126.1, "Debye_temperature_from_the_elastic_constants_in_K": 462, "least_lattice_thermal_conductivity_at_300_K_by_Cahill's_model_in_W/(m_K)": 1.03, "lattice_thermal_conductivity_at_300_K_by_Slack's_formula_in_W/(m_K)": null}, "structure": {"cell": {"a": 2.764, "c": 4.36}, "sites": [["Os", "2c", "1/3", "2/3", 0.25]], "relaxed_in": "RPBE", "starting_structure": "a measured one from the Crystallography Open Database"}, "notes_on_the_results": {"notes": ["Sound, from the elastic constants by the DFT code's RPBE: in a polycrystal 5.76 km/s lengthwise and 3.41 in shear, from a bulk modulus of 386 GPa, a shear modulus of 255 GPa and a density of 21.90 g/cm³. Its acoustic impedance is 126.1 MRayl.", "The three waves' speeds in km/s are 5.69, 3.37 and 3.37 along a; 6.04, 3.37 and 3.37 along c. Over all directions they range from 3.37 to 6.04.", "Debye temperature: 462 K, from a mean speed of 3.78 km/s, which is over the single crystal's directions and weights the slowest waves most.", "Cahill's model gives 1.03 W/(m K) at 300 K for the conductivity that its lattice would have as a glass, which is roughly the least that it could have.", "In RPBE it is a metal, whose electrons carry and scatter heat, so Slack's estimate is left out."]}, "run_times": {"this_calculation": ["RPBE relaxation in a fixed cell for the elastic constants, 2 runs (2 atoms, 15,979 k-points, 1 step): 11 to 12 s each on 4 vCPUs (Intel Xeon).", "RPBE relaxation in a fixed cell for the elastic constants, 2 runs (2 atoms, 15,979 k-points, 3 steps): 13 to 27 s each on 16 vCPUs.", "Together these used 12 vCPU-minutes."]}}